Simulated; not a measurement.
{"formula": "CuNO3", "space_group": "R-3c", "property": "band gap under pressure", "method": {"name": "r²SCAN, from cells of slightly less and more volume with the shape and atoms relaxed, at 0 K", "program": "dft", "known_error": "In our tests of r²SCAN on nine mostly stiff crystals without moments, the gap's dE/d ln V was on average 1.0 eV from the measured one and its dE/dP 7 meV per GPa, though a soft crystal's error per GPa can be many times that."}, "notes": ["The remaining notes are on the crystal's structure and ground state.", "r²SCAN binds monovalent Cu in oxides too weakly against divalent Cu and the metal, by about 0.1 eV for each Cu atom in our test against measurement. So it makes Cu₂O unstable against CuO and Cu, though the real one is stable.", "r²SCAN puts Cu's and Ag's filled d levels too high, so such a compound's gap is typically 0.8 to 1.5 eV too narrow, and can close."], "caution": "Some of these results are doubtful; see the notes after them.", "structure": {"cell": {"a": 4.684, "c": 15.66}, "sites": [["Cu", "6b", 0, 0, 0], ["N", "6a", 0, 0, 0.25], ["O", "18e", 0.2713, 0, 0.25]], "relaxed_in": "r²SCAN", "starting_structure": "a calculated one from the Open Quantum Materials Database"}, "values": {"gap_slope_with_pressure_meV_per_GPa": -15.8, "gap_slope_with_log_volume_eV": 1.19, "least_direct_gap_slope_with_log_volume_eV": 0.46, "hydrostatic_bulk_modulus_GPa": 75.8}, "ground_state": {"method": "r²SCAN", "program": "dft", "energy_above_hull_meV_per_atom": 164, "band_gap_eV": 0.49, "magnetic_order": "none"}, "notes_on_the_results": {"notes": ["With 2% less and more volume (steps of 0.02 in ln V), and the shape and atoms relaxed, the pressure changes by +1.60 and −1.43 GPa, which is a bulk modulus of 75.8 GPa. Each 1% of volume changes a by 0.22% and c by 0.57%.", "The r²SCAN gap changes by −24 meV when squeezed and by +24 meV when stretched, so dE/d ln V is 1.19 eV and dE/dP is −15.8 meV per GPa.", "The least direct gap changes by −9 meV when squeezed and by +9 meV when stretched, so its dE/d ln V is 0.46 eV and its dE/dP is −6.0 meV per GPa.", "A slope of under 1 eV in the volume is within the method's error, so even its sign is unsure."]}, "run_times": {"this_property": ["r²SCAN relaxation in a fixed cell, 5 runs (10 atoms, 432 k-points): from 3 s to 8 s (both of those: 3 steps) on 16 vCPUs (AMD EPYC), summing to 26 s.", "r²SCAN single point with band energies, 3 runs (10 atoms, 245 k-points): from 6 s (bands at 30 k-points) to 7 s (bands at 41 k-points) on 4 vCPUs (AMD EPYC), summing to 20 s.", "Together these used 8.3 vCPU-minutes."]}}